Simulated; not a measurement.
{"formula": "NiIrSe6", "space_group": "P-1", "property": "band gap", "method": {"name": "HSE06, without phonons or spin–orbit coupling, but for the values that name the coupling", "program": "dft", "known_error": "We have no test on such magnets, and in our tests on 44 magnetic insulators of 3d metals HSE06 missed the measured gap by 0.7 eV on average."}, "notes": ["Whether the gap is direct is judged in the zone of the magnetic cell, which is twice as large as the crystal's primitive cell and folds its bands.", "In our tests on eight semiconductors of Ru or Ir, HSE06's gaps were 0.3 eV wider than measured on average, and r²SCAN's were the nearer in six.", "That is with the moments along c, and is only an estimate, since a magnet's band edges may be other states in the two methods.", "The remaining notes are on the crystal's structure and ground state.", "r²SCAN can choose the wrong magnetic order, or give one to a crystal that really has none."], "caution": "The crystal's structure or ground state is in some doubt; see the notes after the results.", "values": {"band_gap_eV": 0.89, "gap_type": "indirect", "least_direct_gap_eV": 1.08, "band_gap_with_spin_orbit_eV": 0.88, "sizes_of_the_largest_moments_within_atomic_spheres_μB": {"Se": 0.2}}, "structure": {"cell": {"a": 5.804, "b": 5.827, "c": 5.994, "alpha": 100.96, "beta": 111.43, "gamma": 91.23}, "sites": [["Ni", "1a", 0, 0, 0], ["Ir", "1e", 0.5, 0.5, 0], ["Se", "2i", 0.064, 0.3397, 0.8804], ["Se", "2i", 0.3201, 0.8608, 0.8783], ["Se", "2i", 0.4401, 0.3436, 0.5656]], "relaxed_in": "r²SCAN", "starting_structure": "a calculated one from the Alexandria database"}, "ground_state": {"method": "r²SCAN", "program": "dft", "energy_above_hull_meV_per_atom": 65, "band_gap_eV": 0.2, "band_gap_with_spin_orbit_eV": 0.19, "magnetic_order": "antiferromagnetic"}, "notes_on_the_results": {"notes": ["The gap with spin–orbit coupling is HSE06's, less the 0.01 eV that the coupling takes from the gap in r²SCAN on this structure.", "The coupling changes the ground state's gap by at most a third, and on average narrows its direct gaps by under a third of the least one, so the bands are taken not to be inverted by it.", "The remaining notes are on the crystal's structure and ground state.", "The ground state's band edges weren't searched for again with spin–orbit coupling, so its gap with that may be too wide."]}, "run_times": {"this_property": ["HSE06 single point with band energies, 4 runs (16 atoms, 24 k-points, spin-polarised): from 1.7 min (bands at 8 k-points) to 2.4 min (bands at 14 k-points) on 16 vCPUs (AMD EPYC), summing to 8.2 min.", "PBEsol+U single point (16 atoms, 8 k-points, spin-polarised): 32 s on 4 vCPUs (Intel Xeon).", "HSE06 single point (16 atoms, 24 k-points, spin-polarised): 80 s on 16 vCPUs (AMD EPYC).", "Together these used 2.6 vCPU-hours."]}}